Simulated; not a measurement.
{"formula": "ZnTiMo(PO4)3", "space_group": "R3c", "property": "relaxed structure and formation energy", "method": {"name": "r²SCAN+U (U = 1.4 eV on Ti and 2.7 eV on Mo)", "program": "dft", "known_error": "On oxides and halides with a U in our tests, it missed measured formation enthalpies by 0.03 eV per atom and volumes by 1% on average. Its competing phases and elements may have used any of our builds. Put on one zero, their energies agreed within 0.13 meV per atom in nine of ten, but about one magnetic run in fifty ended in another state."}, "notes": ["A learned potential took the relaxation's first steps, and DFT finished it. No distortion of lower symmetry was looked for, except any that an order of spins or orbitals brings, so the crystal may be unstable against one.", "The hull is built from a list of measured and predicted phases of these elements, in the same method. Most of those were relaxed by a learned potential and then loosely by DFT, which in a few left the potential's cell as it was.", "The energies of the metals with a U, and of O₂, F₂ and Cl₂, each have a shift that is fitted to measured formation enthalpies.", "A label such as O1 counts that element's sites, in the structure's order.", "The formation energy is relative to hcp Zn, Ti's fitted energy, Mo's fitted energy, black P (measured enthalpies usually start from red P or else from white P, which lies higher) and O₂'s fitted energy.", "Our list of phases has no other structure of this formula, so none was compared.", "The relaxed crystal is itself among the listed phases, one from the Materials Project.", "The gap in r²SCAN+U may be too narrow, but a U on Mo or W can also open a gap in a crystal that is really a metal.", "r²SCAN+U can choose the wrong magnetic order, or give one to a crystal that really has none."], "caution": "Some of these results are doubtful; see the notes after them.", "values": {"formation_energy_eV_per_atom": -2.483, "energy_above_hull_meV_per_atom": 40, "band_gap_eV": 1.39, "gap_is_direct": true, "least_direct_gap_eV": 1.39, "density_g_per_cm3": 3.64, "volume_Å3_per_atom": 12.51, "magnetic_order": "antiferromagnetic", "kind_of_order_is_decided_in_this_method": false, "net_moment_μB_per_formula_unit": 0.0, "dimensions_of_bonding": 3, "is_polar": true, "nearest_neighbours_Å": {"P–O": 1.49, "Ti–O": 1.89, "Mo–O": 2.04, "Zn–O": 2.13}, "neighbours": {"Zn": "6 O (3 at 2.13 and 3 at 2.21 Å)", "Ti": "6 O (3 at 1.89 and 3 at 2.08 Å) [TiO₆ octahedron, uneven bonds, angles 75 to 98°]", "Mo": "6 O (3 at 2.04 and 3 at 2.10 Å) [MoO₆ octahedron, angles 81 to 98°]", "P": "4 O at 1.49 to 1.56 Å", "O1": "1 P at 1.56 Å and 1 Ti at 1.89 Å (P–O–Ti 156°)", "O2": "1 P at 1.54 Å, 1 Mo at 2.10 Å and 1 Zn at 2.21 Å", "O3": "1 P at 1.49 Å and 1 Mo at 2.04 Å (P–O–Mo 151°)", "O4": "1 P at 1.55 Å, 1 Ti at 2.08 Å and 1 Zn at 2.13 Å"}, "shortest_distances_of_other_pairs_Å": {"Zn–Mo": 2.93, "Zn–Ti": 3.03}, "lowest_mixture_of_other_formulas": [{"formula": "MoPO4", "space_group": "Cmcm", "share_of_atoms": 0.333, "formation_energy_eV_per_atom": -2.339, "structure_is_by_analogy": true}, {"formula": "Ti2O(PO4)2", "space_group": "C2/m", "share_of_atoms": 0.241, "formation_energy_eV_per_atom": -2.893, "structure_is_by_analogy": true}, {"formula": "Zn3(PO4)2", "space_group": "C2/c", "share_of_atoms": 0.241, "formation_energy_eV_per_atom": -2.224, "structure_is_from": "the Materials Project"}, {"formula": "TiP2O7", "space_group": "P2_1/c", "share_of_atoms": 0.185, "formation_energy_eV_per_atom": -2.761, "structure_is_by_analogy": true}], "energy_above_that_mixture_meV_per_atom": 40}, "structure": {"cell": {"a": 8.67, "c": 20.753}, "sites": [["Zn", "6a", 0, 0, -0.0011], ["Ti", "6a", 0, 0, 0.1447], ["Mo", "6a", 0, 0, 0.3578], ["P", "18b", 0.0085, 0.3012, 0.2495], ["O", "18b", 0.002, 0.1902, 0.1896], ["O", "18b", 0.0097, 0.1871, 0.9245], ["O", "18b", 0.0232, 0.2153, 0.3097], ["O", "18b", 0.1748, 0.4885, 0.2401]], "relaxed_in": "r²SCAN+U (U = 1.4 eV on Ti and 2.7 eV on Mo)", "before_relaxation": {"source": "a calculated one from the Alexandria database", "space_group": "R3c", "cell": {"a": 8.76, "c": 21.122}, "sites": [["Zn", "6a", 0, 0, 0], ["Ti", "6a", 0, 0, 0.1457], ["Mo", "6a", 0, 0, 0.3576], ["P", "18b", 0.0094, 0.3011, 0.2495], ["O", "18b", 0.0029, 0.1893, 0.1902], ["O", "18b", 0.0096, 0.1882, 0.9238], ["O", "18b", 0.0233, 0.2154, 0.3091], ["O", "18b", 0.1761, 0.4876, 0.2405]]}}, "notes_on_the_results": {"notes": ["The lowest orders that were compared lie within 1 meV per magnetic atom of each other, so in this method the crystal would order only below about 10 K, if at all, unless other pairs of spins couple more strongly.", "Through its 6 O, Zn shares faces with 1 Ti and 1 Mo, and corners with 6 P. Through its 6 O, Ti shares a face with 1 Zn, and corners with 6 P. Through its 6 O, Mo shares a face with 1 Zn, and corners with 6 P. Through its 4 O, P shares corners with 2 Zn, 2 Ti and 2 Mo.", "The magnetic order is undecided, since the lowest states are too close to rank with confidence.", "The gap depends on the order: in r²SCAN+U and on the same k-points, another state, with a net moment of 3.0 μB per formula unit, has a gap that is 0.17 eV narrower.", "Occupations of the d shells' natural orbitals, out of 1 for each spin, with U = 2.7 eV on Mo and 1.4 eV on Ti: Ti, majority 0.26 × 2, 0.18 × 2, 0.16 and minority 0.26 × 2, 0.17 × 2, 0.14; Mo, majority 0.98, 0.97 × 2, 0.27 × 2 and minority 0.24 × 2, 0.10 × 2, 0.08.", "The band gap is direct, at the zone-boundary point k = (0, 0.5, 1). The valence bands are as high at a point near k = (0.2, 0.13, 1.27), to within 0.01 eV. Here k is in the reciprocal axes of the conventional cell."]}, "run_times": {"relaxation_and_ground_state": ["The learned potential PET-MAD, first guess at the structure, which DFT may not use (36 atoms): 20 s on 4 vCPUs (AMD EPYC).", "r²SCAN+U single point, 2 runs (36 atoms, 3×3×3 k-mesh, spin-polarised): 34 s (light settings) and 50 s on 4 vCPUs (AMD EPYC).", "r²SCAN+U single point, 7 runs (spin-polarised): from 14 s (36 atoms, 32 k-points, light settings) to 43 s (36 atoms, 108 k-points) on 16 vCPUs, summing to 3.0 min.", "r²SCAN+U relaxation (36 atoms, 50 k-points, spin-polarised, 7 steps): 37 s on 16 vCPUs (AMD EPYC).", "r²SCAN+U single point (36 atoms, 3×3×3 k-mesh, light settings): 41 s on 4 vCPUs (AMD EPYC).", "r²SCAN+U single point (36 atoms, 6×6×6 k-mesh): 1.9 min on 16 vCPUs (Intel Xeon).", "r²SCAN+U relaxation, 2 runs (36 atoms): 89 s (108 k-points, 2 steps) and 2.6 min (3×3×3 k-mesh, 9 steps) on 16 vCPUs (AMD EPYC).", "r²SCAN+U single point with band energies, 2 runs (36 atoms, 108 k-points, spin-polarised): 51 s (bands at 54 k-points) and 67 s (bands at 45 k-points) on 16 vCPUs (AMD EPYC).", "Together these used 3.3 vCPU-hours."]}}